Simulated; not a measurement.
{"formula": "Na3LiZnRuO6", "space_group": "C2", "property": "magnetic ordering temperature, exchange couplings and magnons", "method": {"name": "r²SCAN fit to collinear orders' energies, with a classical Monte Carlo", "program": "The DFT code and UppASD 6.0.2", "known_error": "On insulators in our tests, it came within a quarter of the measured ordering temperature for 8 of 17, and was mostly too high."}, "notes": ["These values belong to the calculated collinear order, which may well not be the real one, and another order would have others.", "The couplings are from the energies of collinear orders, with the relaxed crystal held. 10 runs were made, in cells of up to 24 atoms. The k-meshes have 80 to 108 points.", "They are fitted to E = −Σ J e·e over pairs of unit vectors, so a positive J favours parallel spins. There are 5 couplings, out to 7.0 Å, which take in those of longer bonds. They have as many terms as there are energies, so nothing tests the fit.", "The model leaves out anisotropy, which can hold a collinear order against a small gain.", "The Curie–Weiss temperature is much rougher than an ordering temperature, and can have the wrong sign where couplings compete.", "A coupling's neighbours are the number of such pairs that an atom of its first site has, on average.", "With the same couplings, quantum spins S would have mean-field and Curie–Weiss temperatures (S + 1)/S times as large as these classical ones.", "The remaining notes are on the crystal's structure and ground state.", "r²SCAN can choose the wrong magnetic order, or give one to a crystal that really has none."], "caution": "Some of these results are doubtful; see the notes after them.", "structure": {"cell": {"a": 5.275, "b": 9.106, "c": 5.548, "beta": 108.88}, "sites": [["Na", "2a", 0, 0, 0], ["Na", "2a", 0, 0.319, 0], ["Na", "2a", 0, 0.6682, 0], ["Li", "2b", 0, 0.1642, 0.5], ["Zn", "2b", 0, 0.8247, 0.5], ["Ru", "2b", 0, 0.4931, 0.5], ["O", "4c", 0.2164, 0.6525, 0.7064], ["O", "4c", 0.2262, 0.3438, 0.7102], ["O", "4c", 0.238, 0.4908, 0.3009]], "relaxed_in": "r²SCAN", "starting_structure": "a calculated one from the Open Quantum Materials Database"}, "values": {"neel_temperature_K": null, "mean_field_temperature_K": null, "curie_weiss_temperature_K": 76, "model_keeps_the_order": false, "magnon_bandwidth_meV": null, "mean_spins_with_what_they_induce_μB": {"Ru": 2.0}, "chief_couplings": [{"pair": "Ru–Ru", "distance_Å": 5.27, "neighbours": 2, "spins": "parallel", "J_meV": 17.0}, {"pair": "Ru–Ru", "distance_Å": 5.27, "neighbours": 4, "spins": "opposed", "J_meV": -8.0}, {"pair": "Ru–Ru", "distance_Å": 5.55, "neighbours": 2, "spins": "opposed", "J_meV": 4.7}, {"pair": "Ru–Ru", "distance_Å": 6.3, "neighbours": 2, "spins": "opposed", "J_meV": -0.1}, {"pair": "Ru–Ru", "distance_Å": 7.0, "neighbours": 4, "spins": "parallel", "J_meV": 2.1}]}, "ground_state": {"method": "r²SCAN", "program": "dft", "energy_above_hull_meV_per_atom": 21, "magnetic_order": "antiferromagnetic"}, "notes_on_the_results": {"notes": ["All of one atom's couplings add up to: Ru +65.1 meV. In such a sum each counts as positive where it favours this order. In the model, parallel spins lie 23 meV per spin above this order, with the structure held.", "Cooled in UppASD, the model ends in another collinear order, 0.96 meV per spin below this order. That gain is 2.9% of the cooled state's energy. In that state the Ru–Ru pairs at 5.55 Å that are opposed in this order have a mean cosine of +1.00, and the Ru–Ru pairs at 7.00 Å that are parallel in this order have a mean cosine of −1.00.", "In a classical Monte Carlo (UppASD) the cooled state orders at 144 K, against 259 K in mean field. Since that state isn't the collinear order that was calculated, neither of its temperatures is given as a value. In one direction its order has next to no stiffness, since its layers or chains are hardly coupled or since couplings cancel, and a lone layer or chain of such spins never quite orders. So the Monte Carlo's figure is only an estimate: the temperature at which the order spreads across the finite sample that was simulated, or across one of its layers. Whether and where the real crystal orders would depend on its anisotropy and on quantum fluctuations, which are left out.", "The remaining notes are on the crystal's structure and ground state.", "Without a U, the gap in r²SCAN of a compound with moments on an open d shell can be several times too narrow.", "The ground state leaves out spin–orbit coupling, which is strong on Ru, and can change or remove the moments, and with them the order and any gap."]}, "run_times": {"this_property": ["r²SCAN single point, 10 runs (24 atoms, spin-polarised): from 18 s to 39 s (both of those: 90 k-points) on 16 vCPUs (Intel Xeon), summing to 4.2 min.", "UppASD, classical Heisenberg Monte Carlo temperature scan with the model's ground state (2 spins and 14 couplings per cell, supercells of some thousands of spins): 22 s on 16 vCPUs (AMD EPYC).", "Together these used 73 vCPU-minutes."]}}